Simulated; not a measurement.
{"formula": "HoB12", "space_group": "Fm-3m", "property": "surface energy and work function", "of": {"face": "(1 1 1)", "terminations": ["3 B, with Ho at 0.70 Å beneath it as cut", "6 B, with 3 B at 1.46 Å beneath it as cut"]}, "method": {"name": "r²SCAN on a slab", "program": "our DFT code", "known_error": "In our r²SCAN tests, work functions were 0.2 eV too low on average and up to 0.7 (37 faces of 16 crystals), and five elements' mean surface energies within 21% of measurement; compounds' are untested."}, "notes": ["The surface stress is rough: in our test on one face of a metal, it went from 0.8 to 1.9 N/m with the mesh and the thickness.", "The cut breaks 24.8 B–B (1.79 Å) and 24.8 Ho–B (2.78 Å) bonds per nm², for the two new faces together.", "The slab's two sides differ, so its energy and stress are their means, and any pair of numbers is in the order of the terminations.", "The slab is bare and stoichiometric. A learned potential (PET-OMat) chose its cut and starting positions, from which r²SCAN relaxed it, with its middle held. A reconstruction may have been missed, and no other thickness was tried.", "The remaining notes are on the crystal's structure and ground state.", "Ho is calculated as trivalent, with its 4f electrons held in the core, so their moment and levels are left out. Its PAW file is pslibrary's, regenerated with an added f projector that was set by agreement with VASP."], "values": {"mean_surface_energy_J_per_m2": 3.09, "work_function_eV": [4.74, 6.19], "mean_tensile_surface_stress_averaged_over_directions_N_per_m": 0.9, "outer_atoms_move_out_from_slab_middle_A": [{"B": -0.19}, {"B": 0.02}]}, "measured": ["Measured on HoB12 (phase not stated): work function 4.43 eV (compact sample, effective value at 1900 K, thermionic emission)."], "structure": {"cell": {"a": 7.475}, "sites": [["Ho", "4a", 0, 0, 0], ["B", "48i", 0.5, 0.169, 0.169]], "relaxed_in": "r²SCAN", "starting_structure": "a calculated one from the Materials Project", "slab": {"atoms": 39, "thickness_A": 12.9, "surface_cell": {"a": 5.29, "b": 5.29, "gamma": 120.0}}}, "ground_state": {"method": "r²SCAN", "program": "our DFT code", "energy_above_hull_meV_per_atom": 0, "magnetic_order_without_4f_moments": "none"}, "run_times": {"this_property": ["The learned potential PET-OMat, first guess at the structure, which DFT may not use (13 atoms): 9 s on 4 vCPUs (AMD EPYC).", "The learned potential PET-OMat, screening and relaxations of candidate slabs, 3 runs (at most 112 atoms): from 92 s (1 face) to 5.0 min (7 faces) on 16 vCPUs (AMD EPYC), summing to 8.6 min.", "Our DFT code, r²SCAN relaxation in a fixed cell, 4 runs (cell with vacuum): from 16 s (39 atoms, 49 k-points, 6 steps) to 70 s (104 atoms, 21 k-points, 8 steps) on 16 vCPUs (AMD EPYC), summing to 3.3 min.", "Our DFT code, r²SCAN single point, 6 runs: from 13 s (39 atoms, 121 k-points, cell with vacuum) to 80 s (104 atoms, 44 k-points, cell with vacuum) on 16 vCPUs (AMD EPYC), summing to 5.0 min.", "Our DFT code, r²SCAN single point, 2 runs (13 atoms): 43 s (1,936 k-points) and 86 s (2,200 k-points) on 4 vCPUs (AMD EPYC).", "Together these used 4.7 vCPU-hours.", "These runs were for 4 cuts of its faces together."]}}